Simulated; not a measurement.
{"material": "amorphous Si₉₂B₈ oxynitride with 89% N", "family": "silicate glasses and oxynitrides", "design": {"base": "Si", "second": "B", "second_percent": 8, "third": null, "third_percent": 0, "fourth": null, "fourth_percent": 0, "nitrogen": 89}, "nominal_atomic_percent": {"B": 3.4, "N": 51.23, "O": 6.33, "Si": 39.04}, "method": "One cell of this glass, which learned potentials quenched from the melt and DFT then relaxed. One cell's values scatter about the glass's. Springs kept the hot anions from pairing. So fast a quench leaves more disorder than a real glass has, and the composition may really crystallise or unmix. VASP then calculated the cells in r²SCAN+rVV10 at one k-point, without spin. A cell counts as relaxed if no force is over 0.15 eV/Å. A learned potential proposes how the ions follow a strain or a field, and directions in which it slides are pinned. That can leave one cell's modulus a fifth too high. The moduli are Voigt's averages, an upper bound. Neighbours are counted within 1.32 times the cation's usual distance to its three nearest anions, and their means are over the cations. The mean bond length averages each kind of bond's median. The formation energy is from the elements' crystals and molecules, whose runs had their own cutoff and k-meshes, with no correction. The electrons' responses are plain r²SCAN's. The spectrum is of independent electrons on a finer mesh, with the empty bands raised by HSE06's shift. Tauc's line is fitted where α is 30,000 to 200,000 per cm, and no gap is given where it ends well below the cells' lowest transitions. The index is at 633 nm, from ε∞ in a finite field, with that spectrum's dispersion.", "check_against_measurements": {"summary": "Against measurements on dense films and bulk glasses of oxides and oxynitrides, this method's mean error, and its root-mean-square error in a change, were: density 1% low and 5% (45 cases); Young's modulus 18% low and 21% (29 cases); index 1% high and 3% (34 cases); dielectric constant κ 3% low and 37% (76 cases); Tauc gap 13% low and 23% (31 cases, and 1 with no value). Over amorphous materials of all sorts, they were 1% high and 2% for 50 bond lengths, and 1% high and 13% for 53 coordination numbers. No formation energy or thermal conductivity was compared.", "properties": {"density": {"bar": "met", "least_change_taken_as_resolved": "12%"}, "Young's modulus": {"bar": "missed, with an error in a change of 21% (23% among films), against a bar of 11% and 64% for predicting no change", "least_change_taken_as_resolved": "26%"}, "refractive index": {"bar": "missed, with an error in a change of 4.1% among films, against a bar of 3.5% and 19% for predicting no change", "least_change_taken_as_resolved": "7%"}, "dielectric constant κ": {"bar": "missed, with an error in a change of 37% (45% among films), against a bar of 15% and 90% for predicting no change", "least_change_taken_as_resolved": "45%"}, "Tauc gap": {"bar": "missed, with an error in a change of 23%, against a bar of 9% and 39% for predicting no change", "least_change_taken_as_resolved": "26%"}, "mean bond length": {"bar": "missed, with an error in a change of 2.7% among films, against a bar of 2% and 22% for predicting no change", "least_change_taken_as_resolved": "4%"}, "mean coordination number": {"bar": "missed, with an error in a change of 13% (15% among films), against a bar of 10% and 69% for predicting no change", "least_change_taken_as_resolved": "17%"}}}, "caution": "Some of these results are doubtful; see the notes after them.", "atoms_in_the_cell": {"B": 3, "N": 51, "O": 6, "Si": 39}, "density_g_per_cm3": 2.909, "youngs_modulus_gpa": 232.765, "mean_coordination": 3.976, "mean_bond_length_angstrom": 1.724, "formation_energy_ev_per_atom": -1.206, "static_dielectric_constant": 7.429, "refractive_index": 1.969, "tauc_gap_ev": 4.798, "bulk_modulus_gpa": 156.697, "shear_modulus_gpa": 92.926, "electronic_dielectric_constant": 3.774, "hse06_gap_between_levels_at_gamma_ev": 4.534, "failures": [], "structure_from_the_learned_potential": {"cubic_cell_side_angstrom": 10.343, "positions_angstrom": {"B": [[5.897, 3.907, 2.581], [2.182, 5.669, 9.543], [9.136, 7.532, 8.602]], "N": [[2.481, 0.605, 2.831], [9.493, 2.49, 2.025], [1.111, 6.118, 0.199], [3.299, 10.003, 5.301], [6.863, 10.088, 8.726], [1.49, 8.59, 4.051], [3.587, 1.782, 10.337], [7.319, 3.848, 3.142], [3.222, 6.603, 5.763], [8.182, 6.75, 4.549], [5.642, 7.841, 4.371], [8.709, 6.982, 9.915], [6.19, 6.202, 6.443], [2.239, 6.219, 2.894], [4.917, 5.004, 2.352], [5.831, 0.281, 5.998], [7.373, 4.33, 8.027], [0.137, 2.553, 7.144], [9.5, 0.235, 0.041], [3.0, 6.763, 8.815], [9.165, 4.421, 5.619], [8.355, 2.249, 9.73], [3.482, 4.398, 4.49], [3.664, 7.139, 1.052], [3.844, 2.032, 4.357], [0.943, 2.627, 4.273], [2.431, 4.277, 9.362], [8.51, 4.588, 0.516], [6.871, 6.668, 1.992], [0.807, 2.578, 9.995], [5.716, 6.689, 10.074], [1.622, 4.391, 6.711], [1.635, 10.093, 9.163], [4.514, 8.351, 7.058], [1.129, 8.691, 1.313], [7.552, 9.223, 3.31], [10.046, 4.801, 8.63], [5.36, 10.254, 3.326], [10.033, 8.617, 8.74], [6.339, 3.398, 5.552], [8.83, 1.843, 4.831], [7.459, 8.836, 6.051], [8.781, 6.773, 7.36], [2.534, 3.439, 2.01], [0.456, 0.016, 6.261], [6.835, 8.89, 0.758], [4.302, 9.313, 9.783], [4.396, 4.056, 6.825], [1.697, 8.389, 6.838], [8.474, 0.763, 7.393], [6.07, 0.772, 0.812]], "O": [[10.285, 0.213, 3.086], [0.561, 6.264, 4.972], [5.36, 2.723, 2.195], [5.946, 3.358, 10.117], [3.754, 0.636, 7.811], [9.663, 5.079, 2.945]], "Si": [[0.388, 9.406, 10.189], [4.36, 10.045, 6.626], [4.631, 3.24, 5.221], [2.418, 2.312, 3.368], [3.012, 7.52, 7.304], [7.806, 3.27, 4.748], [9.656, 1.289, 6.384], [5.918, 9.824, 10.058], [8.861, 5.043, 7.442], [6.37, 9.498, 4.636], [3.254, 4.795, 2.852], [3.086, 4.866, 6.092], [8.695, 4.034, 2.108], [9.735, 1.941, 0.373], [1.713, 9.472, 5.502], [6.523, 9.963, 2.098], [4.992, 7.231, 5.781], [5.186, 2.171, 0.655], [6.057, 4.547, 6.884], [7.123, 10.132, 7.041], [2.346, 3.034, 0.268], [1.284, 9.698, 2.734], [7.13, 7.529, 3.435], [7.228, 7.296, 0.403], [0.798, 9.469, 7.75], [5.224, 6.366, 1.415], [0.546, 3.483, 5.775], [7.667, 7.203, 6.153], [0.962, 3.603, 8.398], [7.491, 3.675, 9.645], [3.259, 0.314, 9.348], [9.77, 5.622, 10.134], [3.878, 0.407, 3.868], [1.891, 6.962, 4.371], [4.211, 7.562, 9.817], [9.48, 5.726, 4.43], [9.949, 1.745, 3.501], [8.304, 0.674, 9.102], [1.965, 7.09, 1.381]]}}, "structure_relaxed_by_dft": {"cubic_cell_side_angstrom": 10.342, "positions_angstrom": {"B": [[5.899, 3.918, 2.591], [2.186, 5.672, 9.541], [9.139, 7.53, 8.602]], "N": [[2.473, 0.614, 2.84], [9.488, 2.492, 2.029], [1.115, 6.116, 0.196], [3.301, 9.998, 5.297], [6.865, 10.085, 8.721], [1.487, 8.594, 4.046], [3.584, 1.777, 10.336], [7.323, 3.855, 3.153], [3.221, 6.613, 5.745], [8.193, 6.757, 4.55], [5.646, 7.831, 4.354], [8.713, 6.974, 9.913], [6.199, 6.201, 6.431], [2.243, 6.228, 2.893], [4.913, 5.014, 2.371], [5.832, 0.286, 5.988], [7.374, 4.332, 8.034], [0.147, 2.55, 7.14], [9.492, 0.238, 0.048], [3.002, 6.762, 8.81], [9.165, 4.422, 5.63], [8.35, 2.249, 9.728], [3.465, 4.388, 4.493], [3.659, 7.13, 1.039], [3.854, 2.03, 4.355], [0.938, 2.631, 4.278], [2.423, 4.275, 9.358], [8.505, 4.579, 0.517], [6.875, 6.659, 1.985], [0.803, 2.571, 10.005], [5.716, 6.686, 10.073], [1.618, 4.395, 6.715], [1.635, 10.085, 9.171], [4.523, 8.349, 7.048], [1.119, 8.689, 1.316], [7.544, 9.219, 3.297], [10.055, 4.805, 8.628], [5.352, 10.24, 3.317], [10.037, 8.615, 8.742], [6.339, 3.399, 5.566], [8.83, 1.849, 4.836], [7.461, 8.843, 6.045], [8.783, 6.773, 7.364], [2.532, 3.444, 2.007], [0.455, 0.011, 6.262], [6.84, 8.885, 0.747], [4.302, 9.31, 9.782], [4.395, 4.079, 6.821], [1.708, 8.395, 6.84], [8.475, 0.766, 7.394], [6.061, 0.762, 0.814]], "O": [[10.281, 0.217, 3.087], [0.571, 6.261, 4.97], [5.382, 2.733, 2.183], [5.94, 3.354, 10.111], [3.756, 0.631, 7.811], [9.667, 5.082, 2.952]], "Si": [[0.376, 9.406, 10.195], [4.363, 10.048, 6.619], [4.629, 3.237, 5.23], [2.42, 2.328, 3.377], [3.022, 7.521, 7.3], [7.801, 3.27, 4.752], [9.661, 1.287, 6.386], [5.919, 9.815, 10.05], [8.862, 5.042, 7.448], [6.363, 9.496, 4.63], [3.247, 4.799, 2.854], [3.076, 4.874, 6.091], [8.695, 4.037, 2.112], [9.727, 1.942, 0.38], [1.713, 9.473, 5.498], [6.511, 9.946, 2.087], [4.999, 7.227, 5.769], [5.182, 2.17, 0.656], [6.058, 4.551, 6.895], [7.125, 10.137, 7.037], [2.344, 3.035, 0.267], [1.278, 9.701, 2.735], [7.137, 7.52, 3.426], [7.233, 7.286, 0.399], [0.801, 9.467, 7.753], [5.221, 6.359, 1.414], [0.545, 3.49, 5.774], [7.679, 7.211, 6.153], [0.961, 3.596, 8.398], [7.489, 3.677, 9.651], [3.257, 0.314, 9.352], [9.771, 5.61, 10.136], [3.877, 0.407, 3.866], [1.895, 6.97, 4.366], [4.215, 7.561, 9.812], [9.482, 5.726, 4.44], [9.943, 1.748, 3.502], [8.304, 0.674, 9.108], [1.961, 7.092, 1.381]]}}, "notes_on_the_results": {"known_limit": "Over the 6 cells of amorphous Si₉₂B₈ oxynitride with 89% N, 2 of the 20 B atoms have only two neighbours. The learned potential's fast quench often leaves such atoms, so boron's coordination here, and the properties that depend on it, needn't be a real glass's."}, "run_times": ["melt and quench on the learned potential PET-MAD-S 1.6 (with VASP's single points, to correct its pressure), 6 runs (97 to 101 atoms): 5,475 to 8,568 s each on 4 vCPUs (AMD EPYC).", "r²SCAN+rVV10 relaxation in VASP, 6 runs (97 to 101 atoms): 174 to 308 s each on 16 vCPUs (AMD EPYC, Intel Xeon).", "r²SCAN response to a field in VASP, 4 runs (97 to 101 atoms): 347 to 1,244 s each on 16 vCPUs (AMD EPYC, Intel Xeon).", "r²SCAN+rVV10 force constants in VASP, 4 runs (97 to 101 atoms): 292 to 505 s each on 16 vCPUs (AMD EPYC, Intel Xeon).", "r²SCAN+rVV10 elastic constants in VASP, 6 runs (97 to 101 atoms): 478 to 1,471 s each on 16 vCPUs (AMD EPYC, Intel Xeon).", "HSE06 levels in VASP, 4 runs (97 to 101 atoms): 94 to 135 s each on 16 vCPUs (AMD EPYC, Intel Xeon).", "r²SCAN optical spectrum in VASP, 4 runs (97 to 101 atoms): 189 to 617 s each on 16 vCPUs (AMD EPYC)."]}